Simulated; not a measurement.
{"formula": "YNiSb", "space_group": "F-43m", "property": "effective masses", "method": {"name": "r²SCAN without spin–orbit coupling or phonons, as the bare bands' conductivity masses, averaged over each edge's carriers at 300 K", "program": "The DFT code and BoltzTraP2 26.3.1", "known_error": "We have no test on the edges of a gap that may lie between d levels, whose masses depend strongly on the functional."}, "notes": ["The distance to the next band is the least at one k-point, among the states within 0.1 eV of the edge.", "Spin–orbit coupling on its heavy atoms can change the masses markedly.", "Spin–orbit coupling splits a degenerate valence top, and in our tests on nine cubic crystals made the holes' density-of-states mass 1.8 times lighter."], "caution": "The crystal's structure or ground state is in some doubt; see the notes after the results.", "values": {"electron_mass_mₑ": 0.68, "electron_density_of_states_mass_mₑ": 2.8, "effective_density_of_conduction_states_at_300_K_per_cm3": 1.2e+20, "conduction_bottom_at": "X", "distance_to_the_next_conduction_band_eV": 2.25, "hole_mass_mₑ": 0.32, "hole_density_of_states_mass_mₑ": 0.98, "effective_density_of_valence_states_at_300_K_per_cm3": 2.4e+19, "valence_top_at": "Γ", "distance_to_the_next_valence_band_eV": 0.0}, "structure": {"cell": {"a": 6.33}, "sites": [["Y", "4a", 0, 0, 0], ["Ni", "4c", 0.25, 0.25, 0.25], ["Sb", "4b", 0.5, 0.5, 0.5]], "relaxed_in": "r²SCAN", "starting_structure": "a measured one from the Crystallography Open Database"}, "ground_state": {"method": "r²SCAN", "program": "dft", "energy_above_hull_meV_per_atom": 0, "magnetic_order": "none"}, "notes_on_the_results": {"notes": ["Three bands meet at the valence top.", "The remaining notes are on the crystal's structure and ground state.", "Without spin–orbit coupling, a narrow gap in r²SCAN of a compound of Sb, Te, Hg or Tl can be too wide as well as too narrow."]}, "run_times": {"this_property": ["r²SCAN single point with band energies, 6 runs (3 atoms, 7×7×7 k-mesh): from 2 s (bands at 35 k-points) to 8 s (bands at 207 k-points) on 4 vCPUs, summing to 33 s.", "BoltzTraP2, band interpolation and Boltzmann transport (3 atoms, 4 bands, 548 irreducible k-points): 28 s on 4 vCPUs (Intel Xeon).", "Together these used 4.1 vCPU-minutes."]}}